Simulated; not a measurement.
{"material": "amorphous Si₈₄Ba₆B₅La₅ oxynitride with 22% N", "nominal_atomic_percent": {"B": 1.85, "Ba": 2.22, "La": 1.85, "N": 13.86, "O": 49.14, "Si": 31.08}, "how_its_cells_were_made": "The learned potential PET-MAD-S 1.6 cooled 6 melts of about 99 atoms (starting temperature 4300 to 4500 K) at 120 K/ps, with its pressure corrected to DFT's, to 45% of their starting temperature, and then to 300 K in a few ps. VASP, in r²SCAN+rVV10 without spin, then relaxed each glass's atoms and volume at 0 K. Springs kept the hot anions from pairing. So fast a quench leaves more disorder than a real glass has, and the composition may really crystallise or unmix.", "cell": "Number 1 of 6. One cell's values scatter about the glass's.", "atoms_in_the_cell": {"B": 2, "Ba": 2, "La": 2, "N": 14, "O": 49, "Si": 31}, "structure": {"method": "A learned potential's quench, last relaxed in r²SCAN+rVV10 by our DFT code.", "cubic_cell_side_angstrom": 11.072, "positions_angstrom": {"B": [[3.3, 8.77, 9.61], [3.1, 1.47, 2.9]], "Ba": [[8.64, 3.96, 4.17], [7.53, 0.02, 10.0]], "La": [[0.43, 4.82, 1.33], [4.8, 0.59, 5.72]], "N": [[7.59, 7.8, 2.31], [10.66, 0.14, 3.13], [7.45, 5.92, 9.48], [0.65, 3.0, 8.37], [9.29, 1.86, 7.24], [7.17, 3.7, 7.76], [5.46, 1.93, 0.97], [10.44, 2.51, 2.29], [0.68, 9.07, 4.54], [3.23, 7.56, 4.27], [3.98, 2.58, 3.28], [3.17, 3.61, 0.85], [6.28, 7.45, 11.04], [6.01, 10.18, 1.32]], "O": [[10.04, 1.26, 9.61], [9.66, 5.85, 2.72], [9.55, 7.06, 0.43], [7.68, 10.08, 3.6], [4.81, 7.85, 2.17], [4.72, 3.23, 6.96], [2.64, 9.78, 8.96], [0.62, 7.92, 11.01], [8.48, 8.68, 10.05], [9.95, 8.88, 2.48], [9.09, 5.64, 7.27], [4.88, 2.86, 9.59], [2.47, 8.04, 6.47], [6.61, 3.53, 3.01], [4.98, 7.27, 6.54], [9.87, 10.45, 6.02], [2.88, 1.24, 8.36], [2.82, 4.47, 8.3], [7.18, 1.87, 5.5], [6.4, 1.43, 7.94], [3.49, 0.41, 2.09], [4.22, 8.06, 8.92], [8.13, 0.87, 1.83], [4.08, 0.18, 10.54], [10.62, 7.87, 6.71], [3.12, 8.6, 10.96], [5.12, 9.95, 7.09], [1.86, 1.47, 3.47], [10.11, 0.06, 0.62], [10.72, 1.94, 5.01], [1.39, 0.51, 10.41], [10.2, 7.1, 9.09], [9.05, 8.29, 4.8], [2.32, 6.98, 1.75], [4.1, 5.36, 2.85], [10.62, 9.68, 9.7], [0.92, 5.02, 10.2], [0.71, 0.73, 7.03], [3.14, 10.3, 5.01], [2.37, 2.78, 6.31], [5.95, 0.89, 3.35], [5.51, 4.66, 0.06], [1.72, 4.27, 3.05], [6.68, 8.35, 8.32], [0.63, 5.59, 7.56], [3.35, 5.33, 5.88], [7.71, 5.36, 1.11], [1.44, 9.44, 1.91], [9.31, 3.83, 9.23]], "Si": [[10.36, 0.91, 6.24], [4.62, 3.29, 0.12], [0.28, 1.66, 3.5], [0.23, 9.67, 2.98], [6.15, 8.32, 1.43], [10.43, 6.58, 7.62], [8.24, 4.84, 8.44], [5.6, 2.41, 2.68], [6.98, 11.02, 2.52], [1.24, 4.6, 8.73], [7.63, 2.18, 6.97], [1.85, 8.26, 0.85], [3.3, 4.04, 6.82], [5.7, 2.95, 8.24], [8.56, 8.73, 3.32], [7.29, 7.64, 9.64], [10.91, 0.05, 10.31], [3.54, 6.94, 5.83], [3.21, 3.99, 2.5], [10.15, 8.12, 10.34], [2.35, 8.9, 5.02], [10.11, 2.55, 8.63], [6.65, 5.73, 11.02], [2.75, 0.18, 9.6], [10.36, 8.93, 5.55], [5.19, 8.46, 7.65], [4.69, 0.37, 0.98], [3.63, 6.9, 2.77], [8.68, 6.55, 1.67], [9.78, 0.97, 1.92], [1.66, 1.94, 7.52]]}}, "density": {"method": "The volume that VASP's r²SCAN+rVV10 gave after the learned potential's quench.", "known_error": "It was 4% from the measured density (root mean square) in 45 oxide glasses and dense films.", "g_per_cm3": 2.97}, "thermal_conductivity": {"method": "Calculated by the harmonic theory of Allen and Feldman, in r²SCAN+rVV10 without spin, by our plane-wave PAW DFT code. That relaxed the cell's atoms again at its volume, to 0.003 eV/Å, and found its force constants by perturbation theory, at 500 eV and Γ. They were interpolated to 4×4×4 wavevectors, with the long-ranged forces of the Born charges. A mode's diffusivity sums its couplings to the others by the heat flux, and we gave that sum's delta function a Gaussian's standard deviation of 1.5 meV, which is four spacings of the lower half of the modes. The modes have Bose–Einstein statistics, and the structure is frozen at every temperature. Anharmonicity, the long free paths of sound waves, any electrons' heat and a film's interfaces are left out.", "known_error": "It usually reads low, and it failed its check on films. For about 55 bulk oxide glasses at room temperature, it gave a median 0.8 of the measured value, and 0.65 to 1.1 for eight in ten. About a quarter of those were measured as diffusivities, which we multiplied by our own heat capacities. For 19 oxide and nitride films the median was 0.8 too, but that range was 0.5 to 1.6, and it predicted the changes between one laboratory's films no better than assuming none. In–Zn and In–Ga–Zn oxides read 0.45 to 0.75, and no oxide of Hf or Zr could be checked. Other temperatures are nearly unchecked, and the cold values can be much lower still, as Si₃N₄'s was at 100 K.", "cautions": ["Some of these results are doubtful; see the notes after them."], "at_300_k_w_per_m_k": 0.804, "along_x_y_and_z_at_300_k_w_per_m_k": [0.89, 0.792, 0.732], "by_temperature_w_per_m_k": {"100 K": 0.362, "150 K": 0.525, "200 K": 0.646, "250 K": 0.736, "300 K": 0.804, "400 K": 0.899, "500 K": 0.958, "600 K": 0.997}, "notes_on_the_results": {"cautions": ["In this cell, some interpolated modes away from Γ are imaginary, and are left out."]}}, "dielectric_response": {"method": "Perturbation theory in r²SCAN+rVV10 by our DFT code, on a shifted 2×2×2 mesh, with the ions' part from the harmonic modes at Γ. One soft mode can dominate that part in a cell.", "known_error": "These weren't themselves checked against measurements. In 356 oxide cells both constants were a median 2% above those of a method in VASP, whose static constant erred by about 25% against measured oxides. That one was 1.6 to 1.8 times too high for five of nine films with much La or Zr, and only 0.4 to 0.6 of the four highest measured constants, those of Nb₂O₅, SrTa₂O₆, LaLuO₃ and a bismuth borate.", "electronic_dielectric_constant": 2.74, "static_dielectric_constant": 7.6, "mean_born_charges_e": {"B": 2.2, "Ba": 2.64, "La": 3.95, "N": -2.09, "O": -1.78, "Si": 3.19}}, "run_times": ["r²SCAN+rVV10 relaxation, perturbation theory with a field and Allen–Feldman sums in our DFT code (100 atoms): 408 s on 16 vCPUs (AMD EPYC)."]}